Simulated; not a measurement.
{"formula": "Mn2V2O7", "space_group": "C2/m", "property": "quasiparticle band gap", "method": {"name": "G₀W₀ from r²SCAN, without phonons or spin–orbit coupling, but for the values that name the coupling", "program": "VASP 6.6.1", "known_error": "In our tests on 16 magnetic insulators of 3d metals, G₀W₀ from r²SCAN missed the measured gap, mostly an optical one, by 0.35 eV on average and by 1.1 at worst, and was usually too narrow."}, "notes": ["The d orbitals of Mn are filled as in the ground state, but neither r²SCAN nor G₀W₀ has a U.", "The least direct gap is taken within one spin.", "VASP gives the quasiparticle levels, in the ground state's magnetic order, and our own scripts extrapolate them in k-points and basis and interpolate them between k-points.", "Coordinates of k are in the reciprocal axes of the conventional cell.", "The remaining notes are on the crystal's structure and ground state.", "r²SCAN+U can choose the wrong magnetic order, or give one to a crystal that really has none."], "structure": {"cell": {"a": 6.583, "b": 8.743, "c": 4.983, "beta": 102.82}, "sites": [["Mn", "4g", 0, 0.311, 0], ["V", "4i", 0.2394, 0, 0.4013], ["O", "2c", 0, 0, 0.5], ["O", "4i", 0.4134, 0, 0.7189], ["O", "8j", 0.2324, 0.1624, 0.21]], "relaxed_in": "r²SCAN+U (U = 1.7 eV on Mn and 1 eV on V)", "starting_structure": "a measured one from the Crystallography Open Database"}, "values": {"band_gap_eV": 1.93, "gap_type": "indirect, but nearly direct", "valence_top_at": "near k = (0.37, 0.39, −0.17)", "conduction_bottom_at": "near k = (0.4, 0, −0.38)", "least_direct_gap_eV": 2.01, "least_direct_gap_at": "near k = (0.47, 0.33, −0.19)", "numerical_error_eV": 0.13, "band_gap_with_spin_orbit_eV": 1.95, "band_gap_in_r²SCAN_eV": 0.92, "distance_between_the_two_spins'_valence_tops_eV": 2.3, "distance_between_the_two_spins'_conduction_bottoms_eV": 0.33, "quasiparticle_weight_at_valence_top": 0.67, "quasiparticle_weight_at_conduction_bottom": 0.67}, "measured": ["Measured: band gap 1.75 eV (beta, monoclinic thortveitite-like, powder, UV-vis diffuse reflectance).", "Measured on Mn2V2O7 (phase not stated): smallest direct gap 1.75 eV (film, optical, Tauc plot).", "Measured on Mn2V2O7 (phase not stated): smallest direct gap 1.75 eV (film, UV-visible absorption)."], "ground_state": {"method": "r²SCAN+U", "program": "our DFT code", "energy_above_hull_meV_per_atom": 0, "band_gap_eV": 1.29, "magnetic_order": "ferromagnetic"}, "notes_on_the_results": {"notes": ["Both edges belong to the majority spin.", "In r²SCAN+U the valence-band top lies elsewhere, at the zone-boundary point k = (0, 1, 0).", "The valence top of the majority spin lies 2.30 eV above the other spin's, and the conduction bottom of the majority spin lies 0.33 eV below the other spin's. The two bottoms lie 0.34 eV apart in r²SCAN+U and 0.29 eV apart in r²SCAN.", "By their charge within the atoms' spheres, at the nearest k-points that were calculated, the states at the top are 53% Mn d and 28% O p, and those at the bottom 62% V d and 14% O p. Those at the other spin's bottom are 72% V d. In these runs r²SCAN's own gap is 0.92 eV, and these two states lie 1.00 eV apart in it. The electrons' permittivity ε∞, in the RPA on r²SCAN's orbitals, is 6.8 on the finest mesh, and 7.6 on the one before. The quasiparticles' weights Z are 0.67 at the top and 0.67 at the bottom.", "Convergence: meshes of 8 and 12 k-points, with the screening and the empty bands cut off at 100 eV, put the two edge states 2.09 eV apart. Extrapolating the mesh changes that by +0.03 eV, and extrapolating the basis by −0.19 eV. These steps are numerical, and only their sum is G₀W₀'s gap. The basis's effect was found on a coarse mesh, with cutoffs of up to 390 eV, and carried to these states by a fit on their orbitals. The gap's numerical error is about ±0.13 eV, mostly from interpolating between the mesh's k-points. The error of the conduction bottoms' distance is about ±0.11 eV.", "With spin–orbit coupling and the spins along c, the gap is 1.95 eV and the two spins' conduction bottoms lie 0.33 eV apart. The shifts are those of like states in self-consistent r²SCAN+U, at the edges' k-points and others near them in energy. That run has a U of 4 eV, starts from the collinear filling of the d orbitals, and tries no other.", "The remaining notes are on the crystal's structure and ground state.", "The gap depends on the magnetic order: on the k-points of the final runs in r²SCAN+U, an order with opposed spins at +0.5 meV per Mn has a gap about 0.3 eV wider than the given order's."]}, "run_times": {"this_property": ["Our DFT code, r²SCAN+U single point with band energies (11 atoms, 288 k-points, bands at 3 k-points, spin-polarised): 10 s on 16 vCPUs (AMD EPYC)."]}}